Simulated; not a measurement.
{"formula": "SiP", "space_group": "C2/m", "property": "refractive index and optical absorption", "method": {"name": "r²SCAN+rVV10 by independent particles, moved to HSE06's gap, without excitons, local fields, phonons or spin–orbit coupling", "program": "dft", "known_error": "In our tests on 54 crystals with direct gaps over 1.2 eV, it missed the refractive index measured below the gap by 3% on average, while Abbe numbers were about a quarter too high, and absorption near the edge was often only half the measured."}, "notes": ["Local fields would lower the index and the absorption most for light polarised perpendicular to its layers. In our tests on four layered semiconductors, that index less the one within the layers was 0.2 to 0.6 too high, so a large birefringence may be half the real one, and a small one many times too small or of the wrong sign.", "The onsets share the error of HSE06's gap. In our tests on 150 semiconductors to which it gave 1 to 4 eV, HSE06 missed the measured gap by 0.3 eV on average, and was up to about 1 eV too narrow in ionic ones.", "Coordinates of k are in the reciprocal axes of the conventional cell.", "The remaining notes are on the crystal's structure and ground state.", "The gap in r²SCAN+rVV10 is typically 20 to 30% too narrow, by our tests."], "caution": "Some of these results are doubtful; see the notes after them.", "structure": {"cell": {"a": 15.845, "b": 3.523, "c": 9.346, "beta": 107.67}, "sites": [["Si", "4i", 0.0686, 0, 0.0941], ["Si", "4i", 0.2597, 0, 0.7059], ["Si", "4i", 0.3676, 0, 0.5818], ["P", "4i", 0.0427, 0, 0.3226], ["P", "4i", 0.3342, 0, 0.3289], ["P", "4i", 0.3501, 0, 0.9458]], "relaxed_in": "r²SCAN+rVV10", "starting_structure": "a calculated one from the Alexandria database"}, "values": {"refractive_index_at_long_wavelengths": 3.0, "electronic_permittivity": 9.02, "refractive_index_at_589_nm": 3.31, "refractive_index_at_589_nm_by_polarisation": {"at 26° from a": 3.18, "at 43° from c": 3.33, "along b": 3.42}, "birefringence_at_long_wavelengths": 0.214, "birefringence_at_589_nm": 0.242, "abbe_number": null, "onset_of_direct_absorption_at_1_per_μm_eV": 2.31, "onset_above_band_gap_eV": 0.68, "onset_of_direct_absorption_at_10_per_μm_eV": 3.22, "direct_absorption_at_589_nm_per_μm": 0.46, "efficiency_of_an_ideal_solar_cell_0.5_μm_thick_by_direct_absorption_percent": 14.8}, "ground_state": {"method": "r²SCAN+rVV10", "program": "dft", "energy_above_hull_meV_per_atom": 0, "magnetic_order": "none"}, "notes_on_the_results": {"notes": ["Every transition is moved up by 0.39 eV, which makes the least direct gap 1.69 eV, as in HSE06. The band gap in HSE06 is 1.62 eV, and without phonons nothing is absorbed between the two.", "The transition across r²SCAN+rVV10's least direct gap, at the zone-boundary point k = (1, 0, 0), is weak: its Kane energy 2|p|²/m is 0.09 eV, as a mean over polarisations. The first transition at that point whose mean Kane energy is 1 eV or more lies 1.55 eV higher.", "Direct absorption that is under 1 per μm, but can still matter in a thick piece, begins at the least direct gap of 1.69 eV.", "Some polarisation reaches 1 per μm at 2.25 eV, and at 2.42 eV all of them do, a spread of 0.17 eV. The first polarisation lies along b and the last at 49° from c, 90° apart.", "Up to 9 eV, the mean ε₂, smoothed by 0.1 eV, has a peak of 27 at 5.1 eV.", "Light of 589 nm lies above the direct gap, so the index there is the real part of a complex one, which we haven't tested and which can change fast with the wavelength. The mean index rises by 0.2733 from 656 to 486 nm, for an Abbe number of 8.5, which doesn't count, since the crystal absorbs at or near those wavelengths.", "Sunlight (AM1.5G) offers 24.7 mA/cm² above the band gap of 1.62 eV, of which a film 500 nm thick on a mirror, with no reflection at its front, absorbs 12.3 by direct transitions. With only the radiative loss of a perfect absorber with that gap, a film's efficiency would be 14.8%."]}, "run_times": {"this_property": ["HSE06 single point with band energies (12 atoms, 60 k-points, bands at 6 k-points): 14 s on 16 vCPUs (AMD EPYC).", "r²SCAN+rVV10 single point with independent-particle optics (12 atoms, 60 k-points, 75 bands, k·p interpolation between the k-points): 30 s on 4 vCPUs (AMD EPYC).", "r²SCAN+rVV10 single point with independent-particle optics (12 atoms, 60 k-points, 1 k-point for the optics, 18 empty bands): 21 s on 4 vCPUs (AMD EPYC).", "Together these used 7.1 vCPU-minutes."]}}